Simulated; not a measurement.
{"formula": "Sc2Ag2C", "space_group": "R-3m", "property": "Bader charges", "method": {"name": "r²SCAN, with Bader's analysis of the density", "program": "our DFT code", "known_error": "In our tests on over 100 crystals, our DFT code's and VASP's mean charges of an element differed by 0.01 e in the median, and by about 0.3 e at most, in perchlorates, where our DFT code's match a calculation with all the electrons."}, "notes": ["A Bader charge is not an oxidation state: in a salt it's usually smaller, and in an alloy it also counts how the atoms share the space.", "Our own script averages the atoms' charges, and gives any maximum of the density on a bond between two like atoms of a non-metal or metalloid to those atoms.", "Electrons between the atoms, as in an electride, count as an atom's unless the density has a maximum there."], "values": {"mean_charges_e": {"Sc": 1.63, "Ag": -0.52, "C": -2.22}, "mean_basin_volumes_Å3": {"Sc": 10.9, "Ag": 23.7, "C": 17.1}}, "structure": {"cell": {"a": 3.293, "c": 27.624}, "sites": [["Sc", "6c", 0, 0, 0.3779], ["Ag", "6c", 0, 0, 0.1285], ["C", "3a", 0, 0, 0]], "relaxed_in": "r²SCAN", "starting_structure": "a calculated one from the Alexandria database"}, "ground_state": {"method": "r²SCAN", "program": "our DFT code", "energy_above_hull_meV_per_atom": 67, "magnetic_order": "none"}, "run_times": {"this_property": ["Our DFT code, r²SCAN single point with Bader charges (5 atoms, 1,323 k-points): 21 s on 4 vCPUs (Intel Xeon)."]}}